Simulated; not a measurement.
{"formula": "Sc3TeSe2", "space_group": "Immm", "property": "Bader charges", "method": {"name": "r²SCAN, with Bader's analysis of the density", "program": "our DFT code", "known_error": "In our tests on over 100 crystals, our DFT code's and VASP's mean charges of an element differed by 0.01 e in the median, and by about 0.3 e at most, in perchlorates, where our DFT code's match a calculation with all the electrons."}, "notes": ["A Bader charge is not an oxidation state: in a salt it's usually smaller, and in an alloy it also counts how the atoms share the space.", "Our own script averages the atoms' charges, and gives any maximum of the density on a bond between two like atoms of a non-metal or metalloid to those atoms.", "Electrons between the atoms, as in an electride, count as an atom's unless the density has a maximum there.", "The values leave out spin–orbit coupling."], "structure": {"cell": {"a": 3.963, "b": 5.627, "c": 11.894}, "sites": [["Sc", "2a", 0, 0, 0], ["Sc", "4i", 0, 0, 0.3135], ["Te", "2d", 0.5, 0, 0.5], ["Se", "4j", 0.5, 0, 0.1616]], "relaxed_in": "r²SCAN", "starting_structure": "a calculated one from the Alexandria database"}, "values": {"mean_charges_e": {"Sc": 1.55, "Te": -1.43, "Se": -1.6}, "mean_basin_volumes_Å3": {"Sc": 12.0, "Te": 36.2, "Se": 30.2}}, "ground_state": {"method": "r²SCAN", "program": "our DFT code", "energy_above_hull_meV_per_atom": 89, "magnetic_order": "none"}, "run_times": {"this_property": ["Our DFT code, r²SCAN single point with Bader charges (6 atoms, 648 k-points): 20 s on 4 vCPUs (AMD EPYC)."]}}